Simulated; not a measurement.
{"formula": "SnSe", "space_group": "Pnma", "property": "the elastic constants, and the bulk, shear and Young's moduli", "method": {"name": "small strains, starting from the crystal as relaxed in RPBE", "program": "our DFT code", "run_in": "RPBE", "as_run": ["Our DFT code strained the relaxed crystal, in RPBE."], "by_quantity": ["bulk modulus: RPBE, Hill's mean"], "in_general": "The cell is strained slightly along each independent direction, its atoms are relaxed, and the elastic constants are read from the stresses, in the ground state's own method and magnetic order. The moduli are Hill's means for a dense polycrystal at 0 K. They say how a perfect crystal gives at first, and nothing of when it yields or breaks. Our DFT code, VASP or ABINIT gives the forces and stresses, and our own scripts fit the constants to them. Outside our DFT code they also relax the atoms, and they correct VASP's stress for its cutoff."}, "notes": ["Our DFT code strained the relaxed crystal, in RPBE."], "caution": "Some of these results are doubtful; see the notes after them.", "structure": {"cell": {"a": 12.352, "b": 4.223, "c": 4.802}, "sites": [["Sn", "4c", 0.1286, 0.25, 0.1315], ["Se", "4c", 0.3501, 0.25, 0.0197]], "relaxed_in": "RPBE", "starting_structure": "a calculated one from the Materials Project"}, "values": {"bulk_modulus_in_GPa": 9, "shear_modulus_in_GPa": 7, "Young's_modulus_in_GPa": 17}, "notes_on_the_results": {"notes": ["Elastic constants in GPa (atoms relaxed under strains of about 1%, x along a and y in the plane of a and b): C₁₁ = 7.4, C₁₂ = −0.4, C₁₃ = 2.4, C₂₂ = 49.1, C₂₃ = 16.8, C₃₃ = 13.8, C₄₄ = 17.8, C₅₅ = 7.0, C₆₆ = 5.4.", "A polycrystal, by Hill's mean: bulk modulus 8.9 GPa, shear modulus 7.4 GPa, Young's modulus 17.5 GPa, Poisson's ratio 0.17. The crystal is so anisotropic that the mean is only a rough guide, since Reuss's and Voigt's bounds put the bulk modulus between 5.8 and 12.0 GPa and the shear modulus between 5.4 and 9.5 GPa."]}, "run_times": {"this_calculation": ["Our DFT code, RPBE relaxation in a fixed cell for the elastic constants, 7 runs (8 atoms, 72 k-points): from 25 s (2 steps) to 95 s (6 steps) on 4 vCPUs (Intel Xeon), summing to 7.2 min."]}}